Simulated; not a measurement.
{"formula": "C3H7CoNO7", "space_group": "P2_12_12_1", "property": "relaxed structure and formation energy", "method": {"name": "r²SCAN+U+rVV10 (U = 2.3 eV on Co)", "program": "dft", "known_error": "On molecular and organic crystals with hydrogen in our tests, none with a Hubbard U, it put 14 formation energies 0.1 eV per atom below their measured enthalpies, and made volumes 5% too small, on average. Its competing phases and elements may have used any of our builds. Put on one zero, their energies agreed within 0.13 meV per atom in nine of ten, but about one magnetic run in fifty ended in another state."}, "notes": ["The hull is built from a list of measured and predicted phases of these elements, in the same method. Most of those were relaxed by a learned potential and then loosely by DFT, which in a few left the potential's cell as it was.", "The energies of the metals with a U, and of O₂, F₂ and Cl₂, each have a shift that is fitted to measured formation enthalpies.", "The formation energy leaves out zero-point energy, which matters with so much hydrogen, and in our tests those of compounds rich in N–H bonds lay 0.06 to 0.19 eV per atom below their measured enthalpies.", "An organic compound can lie far above the hull and still keep, since its bonds change only over high barriers.", "The groups are judged by their atoms' distances, and leave out bonds to metals.", "A label such as H1 counts that element's sites, in the structure's order.", "The formation energy is relative to N₂ molecules, H₂ molecules, Co's fitted energy, graphite and O₂'s fitted energy.", "Our list of phases has no other structure of this formula, so none was compared.", "In our tests on oxides, the gap in r²SCAN with a U missed measured ones by 0.5 eV on average, and was about as often too wide as too narrow.", "r²SCAN+U+rVV10 can choose the wrong magnetic order, or give one to a crystal that really has none."], "caution": "Some of these results are doubtful; see the notes after them.", "values": {"formation_energy_eV_per_atom": -0.862, "energy_above_hull_meV_per_atom": 222, "band_gap_eV": 3.71, "gap_is_direct": true, "least_direct_gap_eV": 3.71, "density_g_per_cm3": 2.01, "volume_Å3_per_atom": 9.91, "magnetic_order": "antiferromagnetic", "kind_of_order_is_decided_in_this_method": true, "net_moment_μB_per_formula_unit": 0.0, "covalent_groups_of_non_metals_per_formula_unit": {"H4NO": 1, "CHO2": 3}, "dimensions_of_bonding": 3, "is_polar": false, "nearest_neighbours_Å": {"H–O": 1.0, "N–H": 1.04, "H–C": 1.1, "C–O": 1.25, "Co–O": 2.06}, "neighbours": {"N": "3 H (2 at 1.04 and 1 at 1.05 Å) and 1 O at 1.41 Å", "H1, H5 and H7": "1 C at 1.10 Å", "H2 and H3": "1 N at 1.04 Å, facing 1 O at 1.87 to 1.95 Å (N–H···O 161 to 162°)", "H4": "1 N at 1.05 Å, facing 1 O at 1.74 Å (N–H···O 164°)", "H6": "1 O at 1.00 Å, facing 1 O at 1.66 Å (O–H···O 168°)", "Co": "6 O at 2.06 to 2.14 Å [CoO₆ octahedron, angles 80 to 94°]", "C1, C2 and C3": "1 H at 1.10 Å and 2 O at 1.25 to 1.27 Å (O–C–O 123 to 124°)", "O1, O3, O4, O5, O6 and O7": "1 C at 1.25 to 1.27 Å and 1 Co at 2.06 to 2.14 Å (C–O–Co 113 to 129°)", "O2": "1 H at 1.00 Å and 1 N at 1.41 Å"}, "lowest_mixture_of_other_formulas": [{"formula": "NH4HCO3", "space_group": "Pccn", "share_of_atoms": 0.526, "formation_energy_eV_per_atom": -0.981, "structure_is_from": "the Materials Project"}, {"formula": "CoCO3", "space_group": "R-3c", "share_of_atoms": 0.263, "formation_energy_eV_per_atom": -1.506, "structure_is_from": "the Materials Project"}, {"formula": "H2O", "space_group": "R-3", "share_of_atoms": 0.158, "formation_energy_eV_per_atom": -1.085, "structure_is_from": "the Materials Project"}, {"formula": "C", "share_of_atoms": 0.053}], "energy_above_that_mixture_meV_per_atom": 222}, "measured": ["Measured at an unlisted temperature: a = 7.684 Å, b = 7.755 Å and c = 13.020 Å (Liu et al., Inorganic Chemistry, 2012; COD 4331346). The relaxed volume is 2.9% smaller. In the measured cell, the relaxed fractional coordinates put every atom but H within 0.24 Å of its measured place, and every H within 0.48 Å. A measured place of H is often rough, above all where it was found with X-rays, which hardly see H and put it too near the atom that it is bonded to.", "Measured: volume 10.21 Å³/atom (293 K, diffraction)."], "structure": {"cell": {"a": 7.638, "b": 7.727, "c": 12.762}, "sites": [["N", "4a", -0.0008, 0.134, 0.2683], ["H", "4a", 0.0471, 0.659, 0.719], ["H", "4a", 0.0587, 0.1029, 0.3391], ["H", "4a", 0.092, 0.7313, 0.2193], ["H", "4a", 0.0933, 0.1737, 0.2137], ["H", "4a", 0.0935, 0.8091, 0.0402], ["H", "4a", 0.205, 0.5281, 0.2909], ["H", "4a", 0.2317, 0.7109, 0.4664], ["Co", "4a", 0.0606, 0.9931, 0.5864], ["C", "4a", 0.078, 0.2227, 0.7636], ["C", "4a", 0.1848, 0.2777, 0.0363], ["C", "4a", 0.1815, 0.7856, 0.973], ["O", "4a", 0.043, 0.3578, 0.0401], ["O", "4a", 0.0848, 0.4867, 0.2735], ["O", "4a", 0.1054, 0.3683, 0.8054], ["O", "4a", 0.1443, 0.6681, 0.9096], ["O", "4a", 0.1857, 0.1184, 0.4643], ["O", "4a", 0.1851, 0.1483, 0.7039], ["O", "4a", 0.2398, 0.182, 0.1098]], "relaxed_in": "r²SCAN+U+rVV10 (U = 2.3 eV on Co)", "before_relaxation": {"source": "a measured one from the Crystallography Open Database", "space_group": "P2_12_12_1", "cell": {"a": 7.684, "b": 7.755, "c": 13.02}, "sites": [["N", "4a", 0.001, 0.1388, 0.2656], ["H", "4a", 0.0335, 0.6752, 0.7262], ["H", "4a", 0.0525, 0.1164, 0.3254], ["H", "4a", 0.0768, 0.7227, 0.226], ["H", "4a", 0.0807, 0.172, 0.2201], ["H", "4a", 0.1441, 0.7744, 0.0348], ["H", "4a", 0.181, 0.5152, 0.2897], ["H", "4a", 0.2463, 0.7229, 0.4763], ["Co", "4a", 0.0505, 0.9946, 0.5848], ["C", "4a", 0.0741, 0.226, 0.7616], ["C", "4a", 0.1865, 0.2682, 0.0355], ["C", "4a", 0.2069, 0.7696, 0.9738], ["O", "4a", 0.0486, 0.3518, 0.0378], ["O", "4a", 0.0827, 0.4903, 0.2701], ["O", "4a", 0.1071, 0.3633, 0.8086], ["O", "4a", 0.159, 0.6646, 0.9096], ["O", "4a", 0.1678, 0.1289, 0.465], ["O", "4a", 0.1729, 0.1521, 0.7002], ["O", "4a", 0.2434, 0.1724, 0.1061]]}}, "notes_on_the_results": {"notes": ["DFT reaches this structure both by itself and after a learned potential has taken the relaxation's first steps. No distortion of lower symmetry was looked for, except any that an order of spins or orbitals brings, so the crystal may be unstable against one.", "Occupations of the d shells' natural orbitals, out of 1 for each spin, with U = 2.3 eV on Co: Co, majority 1.00 × 3, 0.99 × 2 and minority 0.99 × 2, 0.12, 0.11, 0.03.", "The electrons with a U may settle in several states, and this is the lowest that a search found in this cell.", "The band gap is direct, at the zone-boundary point k = (0, 0.5, 0). Here k is in the reciprocal axes of the conventional cell."]}, "run_times": {"relaxation_and_ground_state": ["The learned potential PET-OMat, first guess at the structure, which DFT may not use (76 atoms): 26 s on 4 vCPUs (AMD EPYC).", "r²SCAN+U+rVV10 single point, 23 runs: from 15 s (76 atoms, 8 k-points, spin-polarised, light settings) to 2.3 min (152 atoms, 9 k-points, spin-polarised, light settings) on 16 vCPUs, summing to 20 min.", "r²SCAN+U+rVV10 search for the lowest filling of the orbitals, 3 runs (76 atoms, 4 k-points, spin-polarised, light settings): 60 s to 4.8 min each on 16 vCPUs (Intel Xeon), summing to 9.4 min.", "r²SCAN+U+rVV10 relaxation, 4 runs (76 atoms, spin-polarised): from 50 s (8 k-points, 13 steps) to 6.5 min (75 k-points, 2 steps) on 16 vCPUs, summing to 12 min.", "r²SCAN+U+rVV10 single point with band energies, 2 runs (76 atoms, 75 k-points, spin-polarised): 79 s (bands at 14 k-points) and 3.3 min (bands at 47 k-points) on 16 vCPUs.", "Together these used 12 vCPU-hours."]}}